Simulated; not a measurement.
{"formula": "C6H10NNaO9S", "space_group": "P-1", "property": "Bader charges", "method": {"name": "r²SCAN+rVV10, with Bader's analysis of the density", "program": "our DFT code", "known_error": "In our tests on over 100 crystals, our DFT code's and VASP's mean charges of an element differed by 0.01 e in the median, and by about 0.3 e at most, in perchlorates, where our DFT code's match a calculation with all the electrons."}, "notes": ["Sites are numbered by element in the order of the structure's list, and are given only where an element's atoms differ by 0.05 e or more.", "A Bader charge is not an oxidation state: in a salt it's usually smaller, and in an alloy it also counts how the atoms share the space.", "Our own script averages the atoms' charges, and gives any maximum of the density on a bond between two like atoms of a non-metal or metalloid to those atoms.", "The remaining notes are on the crystal's structure and ground state.", "The gap in r²SCAN+rVV10 is typically 20 to 30% too narrow, by our tests."], "values": {"mean_charges_e": {"Na": 0.9, "C": 0.14, "O": -1.14, "N": 0.31, "H": 0.48, "S": 3.41}, "charges_of_unlike_sites_e": {"C1": 0.01, "C2": 0.0, "C3": 0.69, "C4": 0.02, "C5": 0.3, "C6": -0.17, "O1": -1.25, "O2": -0.48, "O3": -1.42, "O4": -1.22, "O5": -1.26, "O6": -1.25, "O7": -1.42, "O8": -0.54, "O9": -1.41, "H1": 0.62, "H2": 0.11, "H3": 0.62, "H4": 0.09, "H5": 0.16, "H6": 0.63, "H7": 0.62, "H8": 0.67, "H9": 0.61, "H10": 0.63}, "mean_basin_volumes_Å3": {"Na": 8.3, "C": 9.5, "O": 16.7, "N": 7.0, "H": 3.0, "S": 5.0}}, "structure": {"cell": {"a": 5.352, "b": 7.835, "c": 12.513, "alpha": 95.85, "beta": 94.92, "gamma": 96.77}, "sites": [["Na", "2i", 0.0707, 0.2867, 0.166], ["C", "2i", 0.2271, 0.844, 0.3954], ["C", "2i", 0.3102, 0.778, 0.301], ["C", "2i", 0.3443, 0.8188, 0.4967], ["C", "2i", 0.3617, 0.3436, 0.5994], ["C", "2i", 0.445, 0.275, 0.5029], ["C", "2i", 0.4838, 0.3176, 0.6964], ["O", "2i", 0.131, 0.7378, 0.0154], ["O", "2i", 0.1387, 0.397, 0.4077], ["O", "2i", 0.1877, 0.5086, 0.7917], ["O", "2i", 0.2441, 0.8878, 0.581], ["O", "2i", 0.2583, 0.9123, 0.7934], ["O", "2i", 0.308, 0.0875, 0.0711], ["O", "2i", 0.2941, 0.2547, 0.874], ["O", "2i", 0.367, 0.2349, 0.3181], ["O", "2i", 0.3869, 0.4972, 0.1194], ["N", "2i", 0.3079, 0.3048, 0.4046], ["H", "2i", -0.0179, 0.7252, 0.0554], ["H", "2i", 0.0684, 0.9182, 0.3952], ["H", "2i", 0.2319, 0.6503, 0.0393], ["H", "2i", 0.2156, 0.7992, 0.2243], ["H", "2i", 0.2027, 0.4171, 0.5963], ["H", "2i", 0.2518, 0.965, 0.0459], ["H", "2i", 0.2497, 0.0353, 0.8105], ["H", "2i", 0.3207, 0.8684, 0.653], ["H", "2i", 0.346, 0.1426, 0.0074], ["H", "2i", 0.4106, 0.8949, 0.8386], ["S", "2i", 0.3861, 0.406, 0.8193]], "relaxed_in": "r²SCAN+rVV10", "starting_structure": "a measured one from the Crystallography Open Database"}, "ground_state": {"method": "r²SCAN+rVV10", "program": "our DFT code", "energy_above_hull_meV_per_atom": 244, "magnetic_order": "none"}, "notes_on_the_results": {"notes": ["The remaining notes are on the crystal's structure and ground state.", "Its volume ends 7% smaller than in the measured structure from which it began. The calculation leaves out thermal and zero-point expansion."]}, "run_times": {"this_property": ["Our DFT code, r²SCAN+rVV10 single point with Bader charges (56 atoms, 80 k-points): 40 s on 16 vCPUs (AMD EPYC)."]}}